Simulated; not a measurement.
{"formula": "Cu2ZnGeS4", "space_group": "I-42m", "property": "vacancy", "of": {"defect": "Ge vacancy", "ends_as": "Cu on Ge's site beside a vacancy of Cu", "charge": 0}, "method": {"name": "r²SCAN supercell, relaxed in a fixed cell", "program": "dft", "known_error": "In 25 pure metals the vacancy's energy was 0.3 eV from the measured one on average and up to 1.1 eV off, and five vacancies other than O's in compounds with a gap were 0.2 to 1.1 eV too low; no alloy or metallic compound was checked, and of magnetic compounds only two oxides, whose O vacancies were 0.3 and 0.9 eV too high."}, "notes": ["It is in a supercell of 64 atoms that repeats every 10.6 Å.", "In the compound the chemical potential of Ge is at most its element's, and wherever it is lower, the vacancy costs less by as much.", "This functional tends to spread holes that may really be localised, with a distortion and a deep level, and no starting structure was made to localise a single one.", "Only the neutral defect was calculated, though in a crystal with a gap a charged one may cost less.", "The remaining notes are on the crystal's structure and ground state.", "r²SCAN puts Cu's and Ag's filled d levels too high, so such a compound's gap is typically 0.6 to 1.1 eV too narrow, and can close."], "structure": {"cell": {"a": 5.28, "c": 10.627}, "sites": [["Cu", "4d", 0, 0.5, 0.25], ["Zn", "2a", 0, 0, 0], ["Ge", "2b", 0, 0, 0.5], ["S", "8i", 0.2422, 0.2422, 0.3731]], "relaxed_in": "r²SCAN", "starting_structure": "a calculated one from the Materials Project"}, "values": {"formation_energy_with_its_atom_put_in_its_element_eV": 2.16, "the_same_with_no_atom_moved_eV": 3.89, "element_as": "Ge (space group Fd-3m)", "change_of_net_moment_muB": 0.0}, "ground_state": {"method": "r²SCAN", "program": "dft", "energy_above_hull_meV_per_atom": 0, "magnetic_order": "none"}, "notes_on_the_results": {"notes": ["Relaxing moves the nearest atoms: 4 S by under 0.01 Å on average. One Cu atom moves into the empty site and leaves its own, so the defect is an antisite beside a vacancy of Cu. The distances that shorten by 0.4 Å or more, to under 3.6 Å, are 1 Cu–S from 5.75 to 2.26 Å and 2 Cu–S from 4.37 to 2.27 Å.", "The crystal's gap in r²SCAN is 0.78 eV, and the vacancy leaves 4.0 holes in the valence band or near it. Electrons or holes crowd the band of so small a cell, and an estimate of that, 0.09 eV, has been taken off the energy.", "A learned potential (PET-OMat) gave DFT its first guess, and found no other low minimum by pushing the atoms around this vacancy. Four further starting structures for DFT had a new bond or two between the vacancy's anions. Those gave no clearly lower form. The potential also relaxed nearby atoms of other elements into the empty site. Only its lowest result was a further starting structure for DFT, with one Cu moved in from 3.7 Å away. That led to the lowest form. No run began with a new bond between the anions around the site that the Cu left, which might lower the form with the moved Cu. A form with the site still empty could persist behind a barrier, which wasn't calculated. Such a search can miss a still lower form. Also relaxed: the same site from its first guess, 1.27 eV higher (its largest move is Zn's 0.14 Å); the same site from a starting structure with bonded anions, 1.88 eV higher (its largest move is S's 0.77 Å and its shortest new contact is S–S at 2.18 Å); the same site from a starting structure with bonded anions, 2.68 eV higher (its largest move is S's 0.78 Å and its shortest new contact is S–S at 2.18 Å). Part of that comparison is only on the relaxation's coarser k-points."]}, "run_times": {"this_property": ["The learned potential PET-OMat, relaxations of a supercell with a vacancy (63 atoms, 1 defect position): 20 s on 16 vCPUs (Intel Xeon).", "r²SCAN relaxation in a fixed cell, 8 runs (16 k-points): from 47 s (63 atoms, 5 steps) to 2.1 min (63 atoms, spin-polarised, 7 steps) on 16 vCPUs, summing to 10 min.", "r²SCAN single point, 16 runs (63 atoms): from 22 s (16 k-points) to 7.4 min (16 k-points, spin-polarised) on 16 vCPUs, summing to 33 min.", "r²SCAN single point, 4 runs: from 10 s (8 atoms, 128 k-points) to 19 min (63 atoms, 32 k-points) on 4 vCPUs, summing to 32 min.", "Together these used 14 vCPU-hours.", "Its runs, timed or not, include those on the perfect crystal, but not any shared ones behind its element's energy.", "Besides those, the learned potential PET-OMat, relaxations with an atom of another element moved into the empty site: 3 min on 16 vCPUs (Intel Xeon), for 64 vacancies at once."]}}